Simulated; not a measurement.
{"formula": "RbRa2Fe2F9", "space_group": "P1", "property": "Bader charges", "method": {"name": "r²SCAN+U (U = 2.5 eV on Fe), with Bader's analysis of the density", "program": "our DFT code", "known_error": "In our tests on over 100 crystals, our DFT code's and VASP's mean charges of an element differed by 0.01 e in the median, and by about 0.3 e at most, in perchlorates, where our DFT code's match a calculation with all the electrons."}, "notes": ["A Bader charge is not an oxidation state: in a salt it's usually smaller, and in an alloy it also counts how the atoms share the space.", "Our own script averages the atoms' charges, and gives any maximum of the density on a bond between two like atoms of a non-metal or metalloid to those atoms.", "The values leave out spin–orbit coupling.", "The remaining notes are on the crystal's structure and ground state.", "Nearly all the compounds of Ra from which the hull is built are copies of like elements' compounds, so a missing competing phase is likelier than usual.", "In our tests on five chlorides and bromides, the gap in r²SCAN with a U was up to 1.5 eV too narrow. We have tested no fluoride, whose gap may be several eV too narrow.", "r²SCAN+U can choose the wrong magnetic order, or give one to a crystal that really has none.", "With a U, an order of the d orbitals can distort a crystal far more than it really does."], "values": {"mean_charges_e": {"Rb": 0.9, "Ra": 1.76, "Fe": 1.57, "F": -0.84}, "mean_basin_volumes_Å3": {"Rb": 23.0, "Ra": 25.9, "Fe": 9.6, "F": 14.0}}, "structure": {"cell": {"a": 5.922, "b": 5.986, "c": 7.873, "alpha": 90.47, "beta": 112.05, "gamma": 119.06}, "sites": [["Rb", "1a", 0, 0, 0], ["Ra", "1a", 0.425, 0.2154, 0.6424], ["Ra", "1a", 0.8406, 0.4212, 0.2643], ["Fe", "1a", 0.2156, 0.6122, 0.8264], ["Fe", "1a", 0.6412, 0.822, 0.4649], ["F", "1a", 0.3846, 0.9389, 0.3226], ["F", "1a", 0.3858, 0.4315, 0.3284], ["F", "1a", 0.3872, 0.7019, 0.6297], ["F", "1a", 0.485, 0.4841, 0.9577], ["F", "1a", 0.4868, 0.0011, 0.9564], ["F", "1a", 0.898, 0.9368, 0.3276], ["F", "1a", 0.9157, 0.725, 0.6454], ["F", "1a", 0.924, 0.2265, 0.6293], ["F", "1a", 0.9686, 0.4786, 0.957]], "relaxed_in": "r²SCAN+U (U = 2.5 eV on Fe)", "starting_structure": "a guess, made by putting other elements into another crystal's structure, with its cell estimated from like compounds, by learned potentials and a fit to DFT's volumes"}, "ground_state": {"method": "r²SCAN+U", "program": "our DFT code", "energy_above_hull_meV_per_atom": 6, "magnetic_order": "ferrimagnetic"}, "notes_on_the_results": {"notes": ["The remaining notes are on the crystal's structure and ground state.", "The crystal's structure is within 0.1 Å of space group Cm.", "The crystal's relaxation began in space group R3m with 14 atoms in the primitive cell, and didn't keep that symmetry.", "Its opposed Fe moments are equal, as in an antiferromagnet, and it counts as ferrimagnetic only because no symmetry relates their sites."]}, "run_times": {"this_property": ["Our DFT code, r²SCAN+U single point with Bader charges (14 atoms, 168 k-points, spin-polarised): 2.5 min on 16 vCPUs (Intel Xeon)."]}}